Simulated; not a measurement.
{"formula": "Rb2CuRhF6", "space_group": "Fm-3m", "property": "electric field gradients and quadrupole couplings", "method": {"name": "r²SCAN", "program": "dft", "known_error": "In our tests on 74 crystals, 83 quadrupole couplings of various elements lay typically 10% from the measured ones, and within 25% four times in five, though small ones can be far off."}, "notes": ["The gradients are for atoms at rest. Vzz is the tensor's principal value of largest size.", "The remaining notes are on the crystal's structure and ground state.", "r²SCAN puts Cu's and Ag's filled d levels too high, so such a compound's gap is typically 1 to 2 eV too narrow, and can close."], "values": {"sites": {"Rb": {"Vzz_1e21_V_per_m2": 0.0}, "Cu": {"Vzz_1e21_V_per_m2": 0.0}, "Rh": {"Vzz_1e21_V_per_m2": 0.0}, "F": {"Vzz_1e21_V_per_m2": 16.2, "asymmetry": 0.0, "Vzz_axis": "along ⟨100⟩ (along its bonds to Cu and Rh)"}}}, "structure": {"cell": {"a": 8.309}, "sites": [["Rb", "8c", 0.25, 0.25, 0.25], ["Cu", "4a", 0, 0, 0], ["Rh", "4b", 0.5, 0.5, 0.5], ["F", "24e", 0.254, 0, 0]], "relaxed_in": "r²SCAN", "starting_structure": "a calculated one from the Alexandria database"}, "ground_state": {"method": "r²SCAN", "program": "dft", "energy_above_hull_meV_per_atom": 39, "magnetic_order": "none"}, "notes_on_the_results": {"notes": ["Among the atoms of F, Vzz lies along 3 different directions.", "By Löwdin's projections, F's p orbital along the axis of Vzz holds 1.75 electrons, and the two across it 1.97 each on average. These counts move charge from anions to cations, so they compare only between sites with like neighbours, and to about 0.03 electron. In our tests such counts followed large changes of a gradient, but not always those of about 10%."]}, "run_times": {"this_property": ["r²SCAN single point with electric field gradients (10 atoms, 7×7×7 k-mesh): 10 s on 4 vCPUs (Intel Xeon).", "r²SCAN single point (10 atoms, 7×7×7 k-mesh): 9 s on 4 vCPUs (Intel Xeon).", "Together these used 76 vCPU-seconds."]}}